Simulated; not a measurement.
{"formula": "GeAs", "space_group": "I4mm", "property": "optical response and colour of a metal", "method": {"name": "r²SCAN", "program": "dft", "known_error": "In our tests on 21 metals, its reflectance near 633 nm missed the measured one by 4 percentage points in the median, but by 19 to 28 in copper, TiN and AuAl₂, and in an earlier test by 38 in VN."}, "notes": ["The spectrum is that of independent particles, without local fields or spin–orbit coupling. The free electrons' damping isn't calculated, but taken as 0.1 eV. The transitions between bands are smeared by 0.1 eV, and their lifetimes, which would smooth peaks and dips, are left out.", "A reflectance is a flat surface's at normal incidence, and the colour is that of its mirror reflection in daylight. They and ε are means over polarisations. The film is free-standing and has that mean ε, and the sunlight is AM1.5G. The sphere is far smaller than the wavelength, and a value for a range is a mean over photon energy. The dip is the lowest clear local minimum from 390 to 750 nm, and its place is only rough.", "The lowest plasmon is taken as the first energy at which ε₁ rises through zero with an ε₂ under 2, or under 5 if that zero is sharp. The strongest peak of energy loss can lie far higher. Over 8 eV ε₁ often grazes zero, so the plasmon can be many eV wide, and another zero could have counted. Its energy hasn't been tested against measurement.", "The remaining notes are on the crystal's structure and ground state.", "A real form can lie above another if it is made at high pressure or temperature. DFT can also misrank two forms, as r²SCAN puts rutile above anatase, and hcp Co above bcc."], "values": {"unscreened_plasma_energy_of_free_electrons_eV": 7.94, "least_unscreened_plasma_energy_over_polarisations_eV": 2.81, "polarisation_of_plasmon_and_onset": "across c", "lowest_plasmon_eV": 17.93, "interband_onset_eV": 0.98, "reflectance_percent": {"450 nm": 64, "550 nm": 61, "633 nm": 56, "650 nm": 57}, "permittivity_at_633_nm": {"ε1": 4.3, "ε2": 23}, "dip_in_reflectance": {"wavelength_nm": 620, "reflectance_percent": 56}, "interband_ε2": {"0.5 eV": 0.0, "0.75 eV": 0.0, "1 eV": 1.0, "1.25 eV": 17, "1.5 eV": 17, "2 eV": 22, "3 eV": 22, "5 eV": 8.9}, "colour_CIELAB": {"L*": 82, "a*": -4, "b*": -4, "C*": 6}, "sunlight_absorbed_by_an_opaque_piece_percent": 36, "daylight_through_a_10_nm_film_percent": 15, "width_of_hyperbolic_range_eV": 0.49, "absorption_of_a_small_sphere_in_water_um2_per_um3": {"400 to 700 nm": 7.1, "700 to 1350 nm": 3.0}, "mean_interband_ε2_from_800_to_2500_nm": 7.1}, "structure": {"cell": {"a": 3.696, "c": 5.972}, "sites": [["Ge", "2a", 0, 0, 0], ["As", "2a", 0, 0, 0.4172]], "relaxed_in": "r²SCAN", "starting_structure": "a calculated one from the Materials Project"}, "ground_state": {"method": "r²SCAN", "program": "dft", "energy_above_hull_meV_per_atom": 149, "magnetic_order": "none"}, "notes_on_the_results": {"notes": ["The free electrons' plasma energy is 7.94 eV (9.5 across c and 2.8 along c). The plasmon is given for light polarised across c, where the crystal conducts best. With the transitions between bands, the lowest plasmon lies at 17.93 eV, where that polarisation's ε₁ rises through zero and ε₂, with the free electrons' part, is 0.19. By axis, the lowest plasmons are: none under 8 eV across c and 0.64 eV along c.", "Up to 8 eV, the mean ε₂ of the transitions between bands has a local peak of 32 at 2.3 eV. For light polarised across c, the ε₂ of the transitions between bands first reaches 1 at 0.98 eV. A clear window, in which it stays under 1 just above the plasmon, is looked for only where the plasmon lies under 5 eV.", "At 633 nm, by axis, ε is −4.4 + 29i across c and 22 + 9.5i along c. Depending on the polarisation, it reflects 62% across c and 44% along c, a contrast of 18 points.", "Between 0.5 and 5 eV, a small sphere of it in water absorbs with its most prominent peak at 0.59 eV, where its cross-section for each volume is 5.7 μm² per μm³ and ε is −3.3 + 3.7i for the polarisation that absorbs most. By 5 eV that cross-section has risen further, to 60. The sphere's plasmon needs ε₁ near −3.5 and a small ε₂.", "From 0.69 eV to 1.18 eV the crystal is hyperbolic: ε₁ is negative for one polarisation and positive for another, and in both larger in size than ε₂. The loss matters least at 0.87 eV, where ε is −89 + 14i across c and 10 + 1.2i along c. Its lower end is set by the positive ε₁, and just beyond it ε is 2.4 + 2.5i along c. Its upper end is set by the negative ε₁, and just beyond it ε is −24 + 25i across c.", "The remaining notes are on the crystal's structure and ground state.", "The crystal lies 149 meV per atom above another structure of this formula, one from the Materials Project in space group C2/m, whose strongest bonds, judged by their lengths, form layers."]}, "run_times": {"this_property": ["r²SCAN single point with independent-particle optics (2 atoms, 12×12×12 k-mesh, 13 empty bands): 1.7 min on 4 vCPUs (AMD EPYC)."]}}